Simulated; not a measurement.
{"formula": "Sr6P3S", "space_group": "P2_1/c", "property": "magnetic ground state among collinear orders", "method": {"name": "r²SCAN+rVV10", "program": "dft", "known_error": "On metals with no moment on V to Ni or in an f shell in our tests, it told rightly whether a magnet has a net moment or is an antiferromagnet in 4 of 7, gave moments to 7 of 18 that have no magnetic order, and made weak magnets' moments several times too large. Its competing phases and elements may have used any of our builds. Put on one zero, their energies agreed within 0.13 meV per atom in nine of ten, but about one magnetic run in fifty ended in another state."}, "notes": ["The moments are spins alone, and a site's is that within a sphere whose radius is about 0.4 of its atom's shortest bond.", "A label such as Sr1 counts that element's sites, in the structure's order.", "The polarisation is averaged over about 0.1 eV."], "caution": "Some of these results are doubtful; see the notes after them.", "structure": {"cell": {"a": 7.319, "b": 8.078, "c": 12.961, "beta": 123.58}, "sites": [["Sr", "4e", 0.0937, 0.0686, 0.2494], ["Sr", "4e", 0.2608, 0.69, 0.0795], ["Sr", "4e", 0.3977, 0.1854, 0.0781], ["P", "2a", 0, 0, 0], ["P", "4e", 0.2948, 0.0945, 0.7503], ["S", "2d", 0.5, 0, 0.5]], "relaxed_in": "r²SCAN+rVV10", "starting_structure": "a calculated one from the Alexandria database"}, "values": {"magnetic_order": "ferromagnetic", "kind_of_order_is_decided_in_this_method": false, "net_moment_μB_per_formula_unit": 0.99, "magnetisation_T": 0.036, "site_moments_μB": {"Sr1": 0.04}, "spin_polarisation_at_fermi_level_percent": 91, "list_of_orders": [{"order": "parallel spins", "energy_meV_per_magnetic_atom": 0}, {"order": "no moments", "energy_meV_per_magnetic_atom": 18.8}]}, "ground_state": {"method": "r²SCAN+rVV10", "program": "dft", "energy_above_hull_meV_per_atom": 115}, "notes_on_the_results": {"notes": ["By their coarse meshes of k-points, the list's energies can be several meV off.", "The magnetic order is undecided, since a rougher run with opposed spins, which are slight within the atomic spheres, ended near or below parallel spins and wasn't followed up. The values are for the lowest of the other states. DFT often gives a metal weak moments that the real one lacks, so this one's may not be real.", "No state is clearly lower than this one, of those found from seven collinear starts. The list's distances and energies, per Sr, are from rougher runs with fewer k-points, on the structure relaxed from parallel spins. With the full k-points, and relaxed only where that promised a gain, the best other state lies 18.9 meV per Sr higher. Most of the moment lies outside the spheres of the atoms that count as magnetic, so these energies aren't couplings between those atoms' spins. One rougher run, whose opposed spins are slight within the atomic spheres, ended 2.0 meV per Sr above parallel spins, and isn't counted among the other states. So parallel spins may lead by less or not at all.", "It isn't a half-metal: the minority spin has a gap of 1.29 eV, but the Fermi level lies 0.20 eV above it."]}}